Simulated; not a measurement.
{"formula": "Tl2InVCl6", "space_group": "P-1", "property": "effective masses", "method": {"name": "r²SCAN+U+rVV10 without spin–orbit coupling or phonons, as the bare bands' conductivity masses, averaged over each edge's carriers at 300 K", "program": "The DFT code and BoltzTraP2 26.3.1"}, "notes": ["A carrier's mass is the harmonic mean over directions.", "The distance to the next band is the least at one k-point, among the states within 0.1 eV of the edge.", "The moments are held in their order, which a real crystal may have lost at 300 K. Another order, even of nearly the same energy, can halve or double a heavy mass.", "Values are capped at 50 mₑ. A heavier mass is only rough, and the interpolation's noise can make it far too light.", "These masses can depend strongly on the U, and with the same U two codes differed by a quarter in one of our tests. Real carriers in such a crystal may hop as small polarons, which are left out.", "The remaining notes are on the crystal's structure and ground state.", "The crystal's structure is within 0.1 Å of space group R-3.", "In our tests on five chlorides and bromides, the gap in r²SCAN with a U was up to 1.5 eV too narrow.", "r²SCAN+U+rVV10 can choose the wrong magnetic order, or give one to a crystal that really has none.", "With a U, an order of the d orbitals can distort a crystal far more than it really does."], "caution": "Some of these results are doubtful; see the notes after them.", "structure": {"cell": {"a": 6.877, "b": 6.949, "c": 6.952, "alpha": 68.17, "beta": 68.23, "gamma": 68.52}, "sites": [["Tl", "2i", 0.2476, 0.2514, 0.2484], ["In", "1a", 0, 0, 0], ["V", "1h", 0.5, 0.5, 0.5], ["Cl", "2i", 0.1869, 0.6806, 0.3665], ["Cl", "2i", 0.3129, 0.6313, 0.8131], ["Cl", "2i", 0.3707, 0.1857, 0.6819]], "relaxed_in": "r²SCAN+U+rVV10 (U = 1 eV on V)", "starting_structure": "a calculated one from the Alexandria database"}, "values": {"electron_mass_mₑ": 4.7, "electron_masses_by_direction_mₑ": {"at 10° from a": 2.1, "at 11° from b": 6.2, "normal to the ab plane": "over 50"}, "electron_density_of_states_mass_mₑ": 4.3, "effective_density_of_conduction_states_at_300_K_per_cm3": 2.2e+20, "distance_to_the_next_conduction_band_of_its_spin_eV": 1.2, "hole_mass_mₑ": 3.5, "hole_masses_by_direction_mₑ": {"at 22° from the normal to the bc plane": 2.5, "at 19° from [01−1]": 3.5, "at 12° from [011]": 5.9}, "hole_density_of_states_mass_mₑ": 6.2, "effective_density_of_valence_states_at_300_K_per_cm3": 3.8e+20, "distance_to_the_next_valence_band_of_its_spin_eV": 0.0}, "ground_state": {"method": "r²SCAN+U+rVV10", "program": "dft", "energy_above_hull_meV_per_atom": 99, "magnetic_order": "antiferromagnetic"}, "notes_on_the_results": {"notes": ["Electrons: 2.12 mₑ at 10° from a, 6.21 at 11° from b and 210 normal to the ab plane, with a harmonic mean of 4.70. Their density-of-states mass, with all bands and valleys, is 4.31 mₑ. At the edge's own wavevector, the next band of its spin lies 1.23 eV higher. Among the states within 0.1 eV of the edge, that vertical distance falls to about 1.20 eV.", "The gap of these bands, 1.03 eV, is well under HSE06's, 1.99, but HSE06 can overstate the gaps of such compounds, so either may be the nearer.", "The magnetic cell is twice as large as the crystal's primitive cell. That folds the bands, so the next band can be the same one, brought from another wavevector.", "The remaining notes are on the crystal's structure and ground state.", "The crystal's relaxation began in space group R-3 with 10 atoms in the primitive cell, and didn't keep that symmetry."], "on_the_method": {"known_error": "We have no test on magnets or on bands as narrow as its electrons' and holes', whose masses depend strongly on the functional and the U, and whose real carriers often hop as small polarons."}}, "run_times": {"this_property": ["r²SCAN+U+rVV10 single point with band energies, 6 runs (20 atoms, 84 k-points, spin-polarised): from 33 s (bands at 1 k-point) to 3.7 min (bands at 320 k-points) on 16 vCPUs, summing to 12 min.", "BoltzTraP2, band interpolation and Boltzmann transport (20 atoms, 8 bands, 580 irreducible k-points): 5 s on 4 vCPUs (Intel Xeon).", "Together these used 3.2 vCPU-hours."]}}